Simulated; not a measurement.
{"formula": "Sr3Ir8B6", "space_group": "Fmmm", "property": "Mössbauer parameters", "of": {"nucleus": "193Ir"}, "method": {"name": "r²SCAN", "program": "dft", "known_error": "These runs use's own PAW data, which differ from the ground state's."}, "notes": ["Spin–orbit coupling is left out, which can move the gradients at and beside Ir. In our tests it moved some heavy elements' by next to nothing, and Bi's in Bi₂Se₃ by over half.", "Where the asymmetry is near 1, the signs and Vzz's axis say little."], "values": {"sites": {"Ir1": {"isomer_shift_mm_per_s": 0.88, "quadrupole_splitting_mm_per_s": 5.06, "Vzz_1e21_V_per_m2": 32.8, "asymmetry": 0.06, "Vzz_axis": "along b"}, "Ir2": {"isomer_shift_mm_per_s": 0.07, "quadrupole_splitting_mm_per_s": -3.4, "Vzz_1e21_V_per_m2": -19.8, "asymmetry": 0.85, "Vzz_axis": "along c"}, "Ir3": {"isomer_shift_mm_per_s": -0.22, "quadrupole_splitting_mm_per_s": 2.42, "Vzz_1e21_V_per_m2": 14.8, "asymmetry": 0.59, "Vzz_axis": "at 78° to its shortest bond (to B)"}}, "mean_isomer_shift_mm_per_s": 0.13}, "structure": {"cell": {"a": 5.607, "b": 10.005, "c": 17.163}, "sites": [["Sr", "4a", 0, 0, 0], ["Sr", "8i", 0, 0, 0.181], ["Ir", "8f", 0.25, 0.25, 0.25], ["Ir", "8i", 0, 0, 0.4131], ["Ir", "16j", 0.25, 0.25, 0.0841], ["B", "8h", 0, 0.3345, 0], ["B", "16m", 0, 0.1628, 0.3296]], "relaxed_in": "r²SCAN", "starting_structure": "a guess, made by putting other elements into another crystal's structure, and relaxing or resizing it with learned potentials"}, "ground_state": {"method": "r²SCAN", "program": "dft", "energy_above_hull_meV_per_atom": 9, "magnetic_order": "none"}, "notes_on_the_results": {"notes": ["The parameters are for atoms at rest. Velocities are for the γ ray of 73 keV. The splitting has the sign of eQVzz, for the ground level's tabulated quadrupole moment Q of +751 mb (Stone, IAEA, INDC(NDS)-0833, 2021). A site's number counts its element's sites in the structure's order.", "By Löwdin's projections in the DFT code, Ir1's d orbitals hold 7.85 electrons, and dxy + dx²−y² − (dxz + dyz)/2 − dz² is −0.41, with z along the axis of Vzz; Ir2's d orbitals hold 7.87 electrons, and dxy + dx²−y² − (dxz + dyz)/2 − dz² is +0.08, with z along the axis of Vzz; Ir3's d orbitals hold 7.88 electrons, and dxy + dx²−y² − (dxz + dyz)/2 − dz² is −0.39, with z along the axis of Vzz. These counts move charge from anions to cations, so they compare only between sites with like neighbours, and to about 0.03 electron. A positive imbalance makes Vzz more positive, but uneven p orbitals, which aren't counted, often outweigh it.", "The isomer shift is against Ir metal, from the density at the nucleus by a straight line that is fitted to the measured shifts of 7 sites. So few sites make the known error itself unsure, and five of them are complex ions, which we calculated in salts of our own choice."]}, "run_times": {"this_property": ["r²SCAN single point with electric field gradients (17 atoms, 768 k-points): 2.5 min on 4 vCPUs (Intel Xeon).", "r²SCAN single point with electric field gradients on a coarser k-mesh as a check (17 atoms, 375 k-points): 94 s on 4 vCPUs (Intel Xeon).", "r²SCAN single point (17 atoms, 375 k-points): 15 s on 16 vCPUs (AMD EPYC).", "Together these used 20 vCPU-minutes."]}}